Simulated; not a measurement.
{"formula": "MoPt2Zn", "space_group": "P4/mmm", "property": "orbital make-up of the electronic states", "method": {"name": "r²SCAN, with Löwdin's projections of the states", "program": "our DFT code", "known_error": "In our tests on 61 crystals, our DFT code and VASP agreed within 0.05 eV on a centre and 1 point on a share nine times in ten, but another choice of orbitals often changes a share by 10 to 60% of itself, and typically moves a centre by 0.1 eV, or by 0.3 for an early metal's d and 0.7 for a metal's p."}, "notes": ["Our DFT code projects the states on free atoms' orbitals, made orthogonal by Löwdin's method, and our own script averages over energy, so counts and shares are approximate.", "A shell's centre is the mean energy of the middle 80% of its filled states, over all its element's atoms, and its marks are the means around their 10% and 90% points. Its count includes its share of the bonds, so a formally empty shell has one too.", "In our tests against measurement (in arXiv:1505.05245 and arXiv:2007.11150), r²SCAN put the d states of Zn and Cd 1.6 to 3.2 eV too high.", "Energies are from the Fermi level, and states are counted down to −12 eV, or −17 for Mo 4d and Zn 3d. A shell may have gaps between its marks, so its centre is a mean and needn't be a level. Weight in a distant band can pull a mark far out, and the centre too.", "Densities of states are of both spins, and are converged to about 5%, except beside narrow peaks and in dips. Those at the Fermi level are averaged over about 0.1 eV, so beside a steep edge they take in its tail.", "The rest of the states lies in shells that aren't named, such as most elements' outer s, or in no orbital, as between the atoms. Most metals' empty p shells aren't projected on, so their neighbours' counts and shares take in part of that weight.", "These states are calculated without spin–orbit coupling, which would split Pt 5d."], "caution": "The crystal's structure or ground state is in some doubt; see the notes after the results.", "values": {"filled_shells": {"Mo 4d": {"electrons_per_atom": 5.2, "centre_eV": -3.18, "lower_mark_eV": -6.1, "upper_mark_eV": -0.7}, "Pt 5d": {"electrons_per_atom": 9.0, "centre_eV": -4.21, "lower_mark_eV": -6.5, "upper_mark_eV": -2.0}, "Zn 3d": {"electrons_per_atom": 10.0, "centre_eV": -7.76, "lower_mark_eV": -8.2, "upper_mark_eV": -6.5}}, "states_at_the_fermi_level_per_eV_per_atom": 0.48, "mean_states_per_eV_per_atom_in_ranges_from_the_fermi_level": {"−1.5 to 0 eV": 0.45, "−0.3 to 0 eV": 0.28, "0 to 0.3 eV": 0.71, "0 to 1.5 eV": 0.65}, "shares_at_the_fermi_level_percent": {"Mo 4d": 45, "Pt 5d": 38, "the rest": 16}, "states_at_the_fermi_level_per_eV_per_atom_of_its_element": {"Mo 4d": 0.88, "Pt 5d": 0.37, "Zn 3d": 0.009}}, "structure": {"cell": {"a": 2.773, "c": 7.641}, "sites": [["Mo", "1a", 0, 0, 0], ["Pt", "2h", 0.5, 0.5, 0.2556], ["Zn", "1b", 0, 0, 0.5]], "relaxed_in": "r²SCAN", "starting_structure": "a calculated one from the Alexandria database"}, "ground_state": {"method": "r²SCAN", "program": "our DFT code", "energy_above_hull_meV_per_atom": 24, "magnetic_order": "antiferromagnetic", "kind_of_order_is_decided_in_this_method": false}, "notes_on_the_results": {"notes": ["Within 1.5 eV of the Fermi level the density of states, per eV and atom and averaged over about 0.1 eV, is highest (0.85) at the upper end of that range. Within 1.5 eV of the Fermi level it is lowest (0.24) at −0.20 eV.", "The remaining notes are on the crystal's structure and ground state.", "The magnetic order is undecided, since the lowest states are too close to rank with confidence. Only some starts reach its moments, and DFT often gives such a metal moments that the real one lacks, so this one's may not be real."]}, "run_times": {"this_property": ["Our DFT code, r²SCAN single point with density of states (8 atoms, 405 k-points, 2,601-point k-mesh for the density of states, spin-polarised): 17 s on 16 vCPUs (AMD EPYC)."]}}